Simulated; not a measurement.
{"formula": "Dy", "space_group": "P6_3/mmc", "property": "relaxed structure and ground state", "method": {"name": "BLYP", "program": "our DFT code", "in_general": "The crystal is relaxed with density functional theory in our DFT code, a plane-wave PAW code, using BLYP, a GGA functional, with spin. DFT starts from a learned potential's guess (PET-MAD or PET-OMat) where that lies near the starting structure, and from the starting structure too where the guess goes far. A few collinear magnetic orders are tried wherever a moment survives, and the relaxation keeps the starting symmetry unless such an order lowers it. All this is at 0 K, for perfectly ordered crystals, without zero-point energy, spin–orbit coupling, a Hubbard U or long-range dispersion forces.", "caveats": ["Holding 4f in the core can leave false steps in formation energy against La and Lu, which keep it in the valence. We haven't measured them in BLYP. A frozen 4f shell overstates the lanthanides' contraction. In our r²SCAN tests against measured cells, insulators' volumes were typically 2% too large with Pr or Nd and 1 to 2% too small with Dy to Tm, against 0.5% too large with Y, La or Lu.", "Our PAW files hold the 4f electrons of Dy in the core, as those of a trivalent ion, so its 4f moments and levels are left out unless a method treats that shell by name."]}, "notes": ["Dy is calculated as trivalent, with its 4f electrons held in the core, so their moment and levels are left out. Its PAW file is pslibrary's, regenerated by Quantum ESPRESSO 7.5's atomic code with an added f projector that was set by agreement with VASP.", "Holding 4f in the core can leave false steps in formation energy against La and Lu, which keep it in the valence. We haven't measured them in BLYP. A frozen 4f shell overstates the lanthanides' contraction. In our r²SCAN tests against measured cells, insulators' volumes were typically 2% too large with Pr or Nd and 1 to 2% too small with Dy to Tm, against 0.5% too large with Y, La or Lu."], "structure": {"cell": {"a": 3.654, "c": 5.685}, "sites": [["Dy", "2c", "1/3", "2/3", 0.25]], "relaxed_in": "BLYP", "starting_structure": "a measured one from the Crystallography Open Database", "before_relaxation": {"space_group": "P6_3/mmc", "cell": {"a": 3.59, "c": 5.647}, "sites": [["Dy", "2c", "1/3", "2/3", 0.25]]}}, "values": {"volume_Å3_per_atom": 32.87, "density_g_per_cm3": 8.21, "formation_energy_eV_per_atom": 0.0, "band_gap_eV": 0.0, "magnetic_order_without_4f_moments": "none"}, "measured": ["Measured at an unlisted temperature: a = 3.590 Å and c = 5.647 Å (Spedding et al., Acta Crystallographica, 1956; COD 9010993). The relaxed volume is 4.3% larger."], "notes_on_the_results": {"notes": ["Relaxed Dy: space group P6_3/mmc, 2 atoms in the primitive cell, 32.87 Å³ per atom, 8.21 g/cm³", "Neighbours: Dy has 12 Dy (6 at 3.54 and 6 at 3.65 Å) [anticuboctahedron].", "Formation energy: 0.000 eV per atom, from hcp Dy (space group P6_3/mmc).", "Magnetism: no moments. No lower state came from starting with parallel or opposed spins. Dy's 4f moment is left out, since its 4f electrons are held in the core.", "Band gap (BLYP): none, so it is a metal. The density of states at the Fermi level, averaged over about 0.1 eV, is 1.93 per eV per atom."]}, "run_times": {"this_calculation": ["Our DFT code, BLYP single point, 6 runs: from 2 s (2 atoms, 196 k-points, spin-polarised) to 10 s (4 atoms, 576 k-points, spin-polarised, light settings) on 4 vCPUs (AMD EPYC), summing to 33 s.", "Our DFT code, BLYP relaxation, 2 runs (2 atoms): 7 s (3,888 k-points, 4 steps) and 10 s (1,764 k-points, 7 steps) on 4 vCPUs (AMD EPYC).", "Our DFT code, BLYP single point with band energies (2 atoms, 847 k-points, bands at 259 k-points): 3 s on 4 vCPUs (Intel Xeon).", "Together these used 3.5 vCPU-minutes."]}}